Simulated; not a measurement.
{"formula": "CaCO3", "space_group": "P321", "property": "band gap under pressure", "method": {"name": "r²SCAN, from cells of slightly less and more volume with the shape and atoms relaxed, at 0 K", "program": "dft", "known_error": "In our tests of r²SCAN on nine mostly stiff crystals without moments, the gap's dE/d ln V was on average 1.0 eV from the measured one and its dE/dP 7 meV per GPa, though a soft crystal's error per GPa can be many times that."}, "notes": ["The remaining notes are on the crystal's structure and ground state.", "The gap in r²SCAN is typically 20 to 30% too narrow, by our tests."], "caution": "Some of these results are doubtful; see the notes after them.", "structure": {"cell": {"a": 4.978, "c": 8.618}, "sites": [["Ca", "1a", 0, 0, 0], ["Ca", "2d", "1/3", "2/3", 0.3347], ["C", "1b", 0, 0, 0.5], ["C", "2d", "1/3", "2/3", 0.8296], ["O", "3f", 0.7417, 0, 0.5], ["O", "6g", 0.077, 0.4063, 0.8297]], "relaxed_in": "r²SCAN", "starting_structure": "a calculated one from the Materials Project"}, "values": {"gap_slope_with_pressure_meV_per_GPa": 24.8, "gap_slope_with_log_volume_eV": -2.0, "least_direct_gap_slope_with_log_volume_eV": -0.88, "hydrostatic_bulk_modulus_GPa": 80.5}, "measured": ["Measured on CaCO3 (calcite, R-3c): bulk modulus 74.68 GPa (298 K, adiabatic, Hill average of single-crystal stiffnesses, ultrasonic pulse).", "Measured on CaCO3 (calcite, R-3c): bulk modulus 70 GPa (from single-crystal elastic constants).", "Measured on CaCO3 (calcite, R-3c): bulk modulus 74.8 GPa (isotropic polycrystalline average)."], "ground_state": {"method": "r²SCAN", "program": "dft", "energy_above_hull_meV_per_atom": 8, "band_gap_eV": 5.73, "magnetic_order": "none"}, "notes_on_the_results": {"notes": ["With 2% less and more volume (steps of 0.02 in ln V), and the shape and atoms relaxed, the pressure changes by +1.69 and −1.53 GPa, which is a bulk modulus of 80.5 GPa. Each 1% of volume changes a by 0.22% and c by 0.57%.", "The r²SCAN gap changes by +37 meV when squeezed and by −43 meV when stretched, so dE/d ln V is −2.00 eV and dE/dP is 24.8 meV per GPa.", "The least direct gap changes by +17 meV when squeezed and by −18 meV when stretched, so its dE/d ln V is −0.88 eV and its dE/dP is 10.9 meV per GPa.", "A slope of under 1 eV in the volume is within the method's error, so even its sign is unsure.", "The remaining notes are on the crystal's structure and ground state.", "The crystal's relaxation began in space group C2 with 15 atoms in the primitive cell, and ended within 0.03 Å of the higher symmetry of space group P321.", "The crystal lies 8 meV per atom above another structure of this formula, a measured one (COD 9000965) in space group R-3c."]}, "run_times": {"this_property": ["r²SCAN relaxation in a fixed cell, 7 runs (15 atoms, 216 k-points): from 11 s (1 step) to 45 s (5 steps) on 16 vCPUs (AMD EPYC), summing to 2.7 min.", "r²SCAN single point with band energies, 3 runs (15 atoms, 48 k-points): from 14 s to 17 s (both of those: bands at 46 k-points) on 4 vCPUs (AMD EPYC), summing to 45 s.", "Together these used 47 vCPU-minutes."]}}